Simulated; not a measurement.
{"formula": "NdNi2Al3", "space_group": "P6/mmm", "property": "Bader charges", "method": {"name": "r²SCAN, with Bader's analysis of the density", "program": "our DFT code", "known_error": "In our tests on ten compounds of lanthanides with 4f in the core, our DFT code's charge on the lanthanide was 0.03 to 0.08 e higher than VASP's, and no other element's differed by more."}, "notes": ["A Bader charge is not an oxidation state: in a salt it's usually smaller, and in an alloy it also counts how the atoms share the space.", "Our own script averages the atoms' charges, and gives any maximum of the density on a bond between two like atoms of a non-metal or metalloid to those atoms.", "Electrons between the atoms, as in an electride, count as an atom's unless the density has a maximum there.", "The remaining notes are on the crystal's structure and ground state.", "Nd is calculated as trivalent, with its 4f electrons held in the core, so their moment and levels are left out. Its PAW file is pslibrary's, regenerated with an added f projector that was set by agreement with VASP."], "values": {"mean_charges_e": {"Nd": 1.43, "Ni": -2.0, "Al": 0.85}, "mean_basin_volumes_Å3": {"Nd": 19.4, "Ni": 21.0, "Al": 12.2}}, "structure": {"cell": {"a": 5.316, "c": 4.002}, "sites": [["Nd", "1a", 0, 0, 0], ["Ni", "2c", "1/3", "2/3", 0], ["Al", "3g", 0.5, 0, 0.5]], "relaxed_in": "r²SCAN", "starting_structure": "a calculated one from the Materials Project"}, "ground_state": {"method": "r²SCAN", "program": "our DFT code", "energy_above_hull_meV_per_atom": 28, "magnetic_order_without_4f_moments": "none"}, "notes_on_the_results": {"notes": ["The remaining notes are on the crystal's structure and ground state.", "The crystal lies 28 meV per atom above another structure of this formula, one built by analogy with a form of LaNi₂Al₃, in space group Cmcm."]}, "run_times": {"this_property": ["Our DFT code, r²SCAN single point with Bader charges (6 atoms, 1,200 k-points): 32 s on 4 vCPUs (AMD EPYC)."]}}